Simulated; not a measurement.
{"formula": "ScMgAg", "space_group": "P-62m", "property": "optical response and colour of a metal", "method": {"name": "r²SCAN", "program": "dft", "known_error": "In our tests on 21 metals, its reflectance near 633 nm missed the measured one by 4 percentage points in the median, but by 19 to 28 in copper, TiN and AuAl₂, and in an earlier test by 38 in VN."}, "notes": ["The spectrum is that of independent particles, without local fields or spin–orbit coupling. The free electrons' damping isn't calculated, but taken as 0.1 eV. The transitions between bands are smeared by 0.1 eV, and their lifetimes, which would smooth peaks and dips, are left out.", "A reflectance is a flat surface's at normal incidence, and the colour is that of its mirror reflection in daylight. They and ε are means over polarisations. The film is free-standing and has that mean ε, and the sunlight is AM1.5G. The sphere is far smaller than the wavelength, and a value for a range is a mean over photon energy.", "r²SCAN puts the filled d bands of Ag too high, so any transitions from them begin too low, in a true metal by some tenths of an eV.", "The lowest plasmon is taken as the first energy at which ε₁ rises through zero with an ε₂ under 2, or under 5 if that zero is sharp. The strongest peak of energy loss can lie far higher."], "structure": {"cell": {"a": 7.571, "c": 3.76}, "sites": [["Sc", "3f", 0.4086, 0, 0], ["Mg", "3g", 0.7421, 0, 0.5], ["Ag", "1a", 0, 0, 0], ["Ag", "2d", "1/3", "2/3", 0.5]], "relaxed_in": "r²SCAN", "starting_structure": "a calculated one from the Alexandria database"}, "values": {"unscreened_plasma_energy_of_free_electrons_eV": 3.83, "least_unscreened_plasma_energy_over_polarisations_eV": 3.26, "polarisation_of_plasmon_and_onset": "along c", "lowest_plasmon_eV": 4.49, "interband_onset_eV": null, "width_of_clear_window_above_plasmon_eV": 0.0, "reflectance_percent": {"450 nm": 52, "550 nm": 61, "633 nm": 65, "650 nm": 65}, "permittivity_at_633_nm": {"ε1": -9.3, "ε2": 13}, "interband_ε2": {"0.5 eV": 76, "0.75 eV": 41, "1 eV": 28, "1.25 eV": 30, "1.5 eV": 23, "2 eV": 12, "3 eV": 7.1, "5 eV": 9.0}, "plasmonic_quality_−ε1/ε2_at_633_nm": 0.71, "colour_CIELAB": {"L*": 82, "a*": 1, "b*": 8, "C*": 8}, "sunlight_absorbed_by_an_opaque_piece_percent": 35, "daylight_through_a_10_nm_film_percent": 37, "width_of_hyperbolic_range_eV": 0.0, "absorption_of_a_small_sphere_in_water_um2_per_um3": {"400 to 700 nm": 28, "700 to 1350 nm": 5.0}, "mean_interband_ε2_from_800_to_2500_nm": 36}, "ground_state": {"method": "r²SCAN", "program": "dft", "energy_above_hull_meV_per_atom": 6, "magnetic_order": "none"}, "notes_on_the_results": {"notes": ["The free electrons' plasma energy is 3.83 eV (3.3 across c and 4.8 along c). The plasmon is given for light polarised along c, where the crystal conducts best. That polarisation's ε₁ first rises through zero at 2.96 eV, but with an ε₂ of 8.0 that is too damped to count as a plasmon. The lowest zero that is sharp, or has little loss, is the plasmon at 4.49 eV. By axis, the lowest plasmons are: none under 8 eV (a zero at 4.43 eV is too damped) across c and 4.49 eV (a zero at 2.96 eV is too damped) along c.", "Up to 8 eV, the mean ε₂ of the transitions between bands has a local peak of 9.7 at 4.9 eV. For light polarised along c, the ε₂ of the transitions between bands is already over 1 at 0.3 eV, the lowest energy that is looked at, so no onset is given. It is over 1 at the plasmon, so no clear window, in which it would stay under 1, opens there.", "At 633 nm, depending on the polarisation, it reflects 68% across c and 59% along c, a contrast of 8 points by the unrounded values.", "Between 0.5 and 5 eV, a small sphere of it in water absorbs with its most prominent peak at 4.32 eV, where its cross-section for each volume is 80 μm² per μm³ and ε is −1.8 + 4.7i for the polarisation that absorbs most. The sphere's plasmon needs ε₁ near −3.5 and a small ε₂.", "From 2.97 eV to 3.07 eV, ε₁ is negative for one polarisation and positive for another. But to count as hyperbolic it has to be larger in size than ε₂ in both, and no such range is 0.05 eV wide. Within that stretch it comes nearest at 3.00 eV, where ε is −2.7 + 6.5i across c and 0.34 + 8.6i along c."]}, "run_times": {"this_property": ["r²SCAN single point with independent-particle optics (9 atoms, 432 k-points, 132 bands, k·p interpolation between the k-points): 85 s on 4 vCPUs (AMD EPYC)."]}}